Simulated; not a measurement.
{"formula": "Cu2HgSnSe4", "space_group": "I-42m", "property": "Seebeck coefficient against doping and temperature", "of": {"carriers": "electrons"}, "method": {"name": "Boltzmann equation at a constant relaxation time, on HSE06's bands with spin–orbit coupling, as our own script fitted them to its levels and r²SCAN's", "program": "The DFT code and BoltzTraP2 26.3.1", "known_error": "In our tests on five undoped semimetals at 300 K, it had the wrong sign in two, and missed the measured coefficients by 8 to 79 μV/K, while it gave another, Fe₂VAl, a false gap of about 1 eV. In our tests on 16 doped crystals with gaps under 1 eV in r²SCAN, it missed 66 measured coefficients by 20 μV/K in the median, and nine in ten by under 70."}, "notes": ["BoltzTraP2 interpolated the bands from 145 k-points that symmetry leaves distinct, and misses further points near the edges by about 2 meV.", "The undoped values hang on the gap, and the coefficient above all on the assumption that electrons and holes have the same relaxation time. At 300 K they hold only for a perfect crystal, since a real one's defects can outnumber so few carriers.", "Each mass is that of one parabolic band with as many electrons and the same conductivity or Seebeck coefficient. Those are of the electrons alone, and count the undoped crystal's own among them.", "The values without an axis are for grains of all orientations side by side.", "While one sign of carrier conducts, the coefficient depends on how the relaxation time changes with energy, and not on its length. The second set of values has scattering in proportion to the density of states, which in doped crystals missed measurements by more, nearly always falling short, and sometimes had the wrong sign.", "Doping only moves the Fermi level in the static crystal's bands, which is crude at 10²¹ per cm³. Phonon drag and polarons are left out, and whether the crystal can be so doped or so heated isn't calculated.", "The remaining notes are on the crystal's structure and ground state.", "r²SCAN puts Cu's and Ag's filled d levels too high, so such a compound's gap is typically 0.6 to 1.1 eV too narrow, and can close."], "caution": "Some of these results are doubtful; see the notes after them.", "values": {"seebeck_coefficient_microvolt_per_K": null}, "structure": {"cell": {"a": 5.865, "c": 11.481}, "sites": [["Cu", "4d", 0, 0.5, 0.25], ["Hg", "2a", 0, 0, 0], ["Sn", "2b", 0, 0, 0.5], ["Se", "8i", 0.2426, 0.2426, 0.3582]], "relaxed_in": "r²SCAN", "starting_structure": "a measured one from the Crystallography Open Database"}, "ground_state": {"method": "r²SCAN", "program": "dft", "energy_above_hull_meV_per_atom": 0, "magnetic_order": "none"}, "notes_on_the_results": {"notes": ["The fit to HSE06's levels misses by more than our check allows. So the figures are only a guide, and aren't counted as this crystal's values.", "The bands are r²SCAN's, corrected by a fit to HSE06's own levels at 59 k-points. Near the edges the fit misses a point that is left out of it by about 33 meV, on average.", "The bands have a gap of 0.27 eV, against next to no gap or overlap in r²SCAN with spin–orbit coupling. HSE06 was made self-consistent on a thin k-mesh, which can widen a narrow gap by about 0.05 eV.", "Within 0.3 eV of their bottom, the conduction bands have minima at Γ (one valley). Near the valence band's top the fit misses one of HSE06's own levels by 105 meV.", "If the real crystal has a gap, even HSE06 may leave it too narrow or closed, since the structure was relaxed without one, which can move the bonds that set it.", "The undoped crystal's own electrons and holes change the coefficient by 10 μV/K or more up to 10¹⁸ per cm³ at 600 K and up to 10¹⁸ at 900 K, and the second set's often at heavier doping and lower temperature too. Those values hang on the gap, and on giving electrons and holes the same relaxation time.", "A null Seebeck coefficient at one doping is where the Fermi level would lie over 0.5 eV beyond the gap, which wasn't calculated.", "The highest power factor is sought among the dopings of 10¹⁷ to 10²¹ per cm³ that give the coefficient the carriers' own sign, and leave the Fermi level within 0.5 eV of the gap. At 600 and 900 K it is still rising at one of those limits. At 600 and 900 K its coefficient is under 100 μV/K in size, so the carriers' own conduction of heat would leave a poor thermoelectric."]}, "run_times": {"this_property": ["r²SCAN+SOC single point with band energies, 6 runs (8 atoms, 245 k-points): from 28 s (bands at 13 k-points) to 2.5 min (bands at 88 k-points) on 16 vCPUs (AMD EPYC), summing to 6.4 min.", "Gaussian-process model of a hybrid's correction to the bands, 5 runs: 1 to 2 s each on 4 vCPUs (AMD EPYC), summing to 9 s.", "HSE06+SOC single point with band energies, 4 runs (8 atoms, 16 k-points, light settings): from 4.3 min (bands at 12 k-points) to 12 min (bands at 18 k-points) on 16 vCPUs (AMD EPYC), summing to 30 min.", "BoltzTraP2, band interpolation and Boltzmann transport (8 atoms, 8 bands, 145 irreducible k-points): 10 s on 4 vCPUs (AMD EPYC).", "BoltzTraP2, band interpolation and search for valleys (8 atoms, 8 bands, 145 irreducible k-points): 11 s on 4 vCPUs (AMD EPYC).", "Together these used 9.8 vCPU-hours."]}}